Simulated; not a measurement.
{"formula": "NiIr5", "space_group": "Cmmm", "property": "plasma frequency and Fermi velocity", "method": {"name": "r²SCAN", "program": "The DFT code and BoltzTraP2 26.3.1", "known_error": "In our tests on 28 metals, its plasma frequencies missed the measured ones by 13% in the median and were mostly too high, most of all in the magnets Fe and FeSn, at 1.7 and 2.6 times the measured."}, "notes": ["BoltzTraP2 interpolated the bands from 7298 irreducible k-points. The sums over the Fermi surface are at 300 K, without spin–orbit coupling. The plasma frequency is Drude's, unscreened. All electrons are taken to have one mean free path λ, which isn't calculated. Correlations that make electrons heavier are left out.", "These are the figures of the magnetic order that is given, and can change much with that order.", "The remaining notes are on the crystal's structure and ground state.", "r²SCAN can give a metal moments that are too large, or that the real one lacks, and can choose the wrong order."], "caution": "The crystal's structure or ground state is in some doubt; see the notes after the results.", "values": {"plasma_frequency_eV": 6.31, "rms_fermi_velocity_1e5_m_per_s": 4.52, "resistivity_times_mean_free_path_1e-16_ohm_m2": 6.26, "lowest_plasma_frequency_eV": 5.5, "highest_plasma_frequency_eV": 6.87, "resistivity_times_mean_free_path_along_best_axis_1e-16_ohm_m2": 5.42, "resistivity_times_mean_free_path_along_worst_axis_1e-16_ohm_m2": 7.71, "spin_polarisation_of_current_percent": -25}, "structure": {"cell": {"a": 3.813, "b": 11.397, "c": 3.793}, "sites": [["Ni", "2a", 0, 0, 0], ["Ir", "2c", 0.5, 0, 0.5], ["Ir", "4i", 0, 0.3311, 0], ["Ir", "4j", 0, 0.1636, 0.5]], "relaxed_in": "r²SCAN", "starting_structure": "a calculated one from the Alexandria database"}, "ground_state": {"method": "r²SCAN", "program": "dft", "energy_above_hull_meV_per_atom": 49, "magnetic_order": "ferromagnetic", "kind_of_order_is_decided_in_this_method": false}, "notes_on_the_results": {"notes": ["The plasma frequency is 6.87 eV along c, 6.47 along a and 5.50 along b, with a root mean square of 6.31.", "The resistivity times λ is 5.42 × 10⁻¹⁶ Ω m² along c, 6.06 along a and 7.71 along b, with a harmonic mean of 6.26.", "The mean plasma frequency is 3.87 eV for the majority spin and 4.98 eV for the minority spin, which add in squares. In these sums the two spins have 0.59 and 0.43 states per eV and atom, with root-mean-square velocities of 3.64 and 5.53 × 10⁵ m/s. With one relaxation time, the current's spin polarisation is 25%, in favour of the minority spin.", "The remaining notes are on the crystal's structure and ground state.", "Another structure of this formula, one from Alexandria in space group Pmmn, lies 11 meV per atom below the crystal.", "The magnetic order is undecided, since the lowest states are too close to rank with confidence."]}, "run_times": {"this_property": ["r²SCAN single point with band energies, 23 runs (6 atoms, 1,536 k-points, spin-polarised): from 13 s (bands at 663 k-points) to 28 s (bands at 655 k-points) on 16 vCPUs (AMD EPYC), summing to 8.0 min.", "BoltzTraP2, band interpolation and Boltzmann transport, 4 runs (6 atoms): from 10 s (18 bands, 375 irreducible k-points) to 47 s (19 bands, 2,621 irreducible k-points) on 4 vCPUs (Intel Xeon), summing to 82 s.", "BoltzTraP2, band interpolation and Boltzmann transport (6 atoms, 19 bands, 7,298 irreducible k-points): 6.6 min on 32 vCPUs (AMD EPYC).", "Together these used 5.7 vCPU-hours."]}}